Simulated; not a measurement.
{"formula": "Zr3CoAl3Sn2", "space_group": "P-62m", "property": "magnetic moments under pressure", "method": {"name": "r²SCAN, from cells of slightly less and more volume with the shape and atoms relaxed, at 0 K", "program": "dft", "known_error": "In our tests of r²SCAN on three strongly magnetic metals, the net moment's fall with pressure was within 12% of the measured one in two of them, but three times too small in YFe₂, and in 29 crystals whose d ln m/d ln V was 1 or more, another meta-GGA found no magnetic order in half, and typically differed by a factor of two in the rest."}, "notes": ["The values leave out spin–orbit coupling.", "The remaining notes are on the crystal's structure and ground state.", "r²SCAN puts the magnetic metals Cr, Fe and Co too low in energy beside many of their compounds, so one that has been made can seem unstable, most of all where that element is among its competing phases.", "r²SCAN can give a metal moments that are too large, or that the real one lacks, and can choose the wrong order."], "values": {"log_moment_slope_with_log_volume": 0.73, "hydrostatic_bulk_modulus_GPa": 110}, "structure": {"cell": {"a": 7.021, "c": 3.997}, "sites": [["Zr", "3f", 0.3693, 0, 0], ["Co", "1a", 0, 0, 0], ["Al", "3g", 0.7763, 0, 0.5], ["Sn", "2d", "1/3", "2/3", 0.5]], "relaxed_in": "r²SCAN", "starting_structure": "a calculated one from the Alexandria database"}, "ground_state": {"method": "r²SCAN", "program": "dft", "energy_above_hull_meV_per_atom": 78, "magnetic_order": "ferromagnetic"}, "notes_on_the_results": {"notes": ["With 2% less and more volume (steps of 0.02 in ln V), and the shape and atoms relaxed, in the same magnetic order, the pressure changes by +2.31 and −2.11 GPa, which is a bulk modulus of 110 GPa. Each 1% of volume changes a by 0.35% and c by 0.30%.", "The integral of the spin density's size, which is 0.23 μB per atom, changes by −1.48% when squeezed and by +1.44% when stretched, so d ln m/d ln V is 0.73. The net moment changes by −0.009 and +0.009 μB per formula unit."]}, "run_times": {"this_property": ["r²SCAN relaxation in a fixed cell, 5 runs (9 atoms, 637 k-points, spin-polarised): from 16 s (1 step) to 41 s (3 steps) on 16 vCPUs (Intel Xeon), summing to 2.5 min."]}}